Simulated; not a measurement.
{"property": "adsorption energy beyond DFT", "adsorbate": "H2S", "adsorbate_name": "hydrogen sulfide", "adsorbate_formula": "H2S", "surface": "bare MgO(100)", "series": ["Adsorption of the hydrides of Si, P, S and Cl on bare MgO(100), changing the element", "Adsorption of H2S on bare oxides, changing the oxide"], "definition": "The energy of the slab with one adsorbate, less those of the relaxed clean slab and the free adsorbate, so that a negative one means binding. It has no zero-point, thermal or spin–orbit term.", "slab": "The slab was cut from the bulk crystal, with 3 planes, of which the lowest is held. Its back is bare and relaxed. Its cell has 48 Mg and 48 O, and one adsorbate on one side, which is 0.71 per nm².", "structures": "A value beyond DFT is from single points on r²SCAN+rVV10's lattice and structures, and not at its own minimum. The structure with the adsorbate is the lowest found in which it stays whole, from poses that learned potentials proposed. Its S is bonded to 1 Mg of the surface. It donates 1 hydrogen bond.", "methods": {"RPA": "Exact exchange and the RPA's correlation on PBEsol's orbitals, with PAW, cutoffs of 570 eV for the orbitals and 200 eV for the response, and the DFT code's own corrections for that cutoff and for the mesh. It takes the whole slab, without spin, in a cell 18 Å high, with the Γ point, and the free adsorbate in a box. rSE adds renormalised single excitations.", "the functionals": "Plane-wave PAW DFT, with a dipole correction and Gaussian smearing of 0.01 eV, extrapolated to none. r²SCAN+rVV10 relaxed the slabs at a cutoff of 570 eV with the Γ point. rev-vdW-DF2, RPBE-D3, HSE06-D3 and ωB97M-V are self-consistent single points on those structures, at 510 eV (570 for ωB97M-V). D3 is the dftd3 library's, with zero damping for RPBE and Becke–Johnson damping for HSE06. The free adsorbate is in a box, at Γ. The DFT code's cutoffs are the middle of a smooth edge, and its single points have its search for lower electronic states. The slab's runs have no spin, and that with the adsorbate was tested for a magnetic state."}, "known_errors": {"beyond DFT": "Against 25 measured energies of small molecules on bare MgO, TiO₂ and ZnO, RPA+rSE erred by 0.15 eV (24%) on average, nearly all by binding too strongly, which met our marks; RPA erred by 0.09 eV (15%) on average, which met our marks; r²SCAN+rVV10 erred by 0.12 eV (20%) in the same cases. In 76 adsorptions on covalent faces, mostly weak ones (with a median of 0.4 eV), correcting a cluster to CCSD(T) moved RPA+rSE by 0.03 eV (6%) on average, and the RPA alone lay 0.09 eV (17%) from the result. In tests of convergence alone, a finer mesh or a higher response cutoff moved the RPA by 0.01 eV (1%) on average.", "the functionals": "Against 25 measured energies of small molecules on bare MgO, TiO₂ and ZnO, r²SCAN+rVV10 passed our check. It missed them by 0.12 eV on average (20% of their mean), always binding too strongly, and changes between like cases by 0.08 eV (23%). The other methods' errors in the energies were 9% in rev-vdW-DF2, 17% in RPBE-D3, 24% in HSE06-D3 and 19% in ωB97M-V. None of those adsorbates had S, so this case counts as unchecked. In 76 adsorptions of molecules on silicon and, less often, its oxide and nitride, mostly weak ones, the mean differences from our values corrected to CCSD(T) were 8% (0.05 eV) for r²SCAN+rVV10, 10% for rev-vdW-DF2, 12% for ωB97M-V, 15% for RPBE-D3 and 17% for HSE06-D3. In 70 random cases, two searches that were at least as thorough as this one differed by over 0.05 eV in five (by up to 1.2 eV, or about 50%), and in a sixth only one of them found a minimum with the molecule whole. So a lower structure is missed in a few per cent or more. In 25 cases, 1.3 to 2 times the area moved the energy by 0.02 eV on average (1%), and 0.19 at most. In 27 cases on nine crystalline faces, a slab half as thick again moved it by 0.01 eV on average (1%) and 0.08 at most, but on rutile TiO₂(110) the thickness moved it by up to 0.3 eV (12%)."}, "notes": ["In r²SCAN+rVV10 the search also met a lower product of a reaction, so the whole adsorbate is at best metastable."], "adsorption_energy_eV": {"RPA+rSE": -0.28, "RPA": -0.16, "r²SCAN+rVV10": -0.39, "rev-vdW-DF2": -0.31, "RPBE-D3": -0.41, "HSE06-D3": -0.49, "ωB97M-V": -0.28}, "agreement": "All the methods agree on the sign.", "parts_of_RPA+rSE_eV": {"without_correlation": 0.43, "RPA_correlation": -0.59, "single_excitations": -0.12}, "structure": {"about": "In Å, from the slab's nearest atom, with z along the outward normal.", "cell_ang": [[11.866, 0.0, 0.0], [0.0, 11.866, 0.0], [0.0, 0.0, 21.0]], "adsorbate": ["S -1.11 0.90 2.73", "H -0.12 1.77 2.97", "H -0.43 0.34 1.63"], "nearest_atoms_of_the_slab": ["O 0.00 0.00 0.00", "Mg -1.53 1.54 -0.02", "Mg -1.52 -1.49 -0.09", "Mg 1.48 1.51 -0.09", "O -2.98 0.01 -0.05", "Mg 1.48 -1.48 -0.08", "O -0.01 2.99 -0.05", "O -0.02 -2.95 -0.04", "O 2.95 0.02 -0.04", "Mg -0.02 0.02 -2.16"]}, "run_times": ["the RPA on PBEsol's orbitals, in the DFT code, 3 runs (3 to 99 atoms): 19 to 47 s each on one H200."]}